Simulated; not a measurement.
{"formula": "NaTl3Np2S6", "space_group": "C2/m", "property": "effective masses", "method": {"name": "r²SCAN+rVV10 without spin–orbit coupling or phonons, as the bare bands' conductivity masses, averaged over each edge's carriers at 300 K", "program": "The DFT code and BoltzTraP2 26.3.1", "known_error": "We have no test on magnets or on bands as narrow as its electrons', whose masses depend strongly on the functional, and whose real carriers often hop as small polarons."}, "notes": ["A carrier's mass is the harmonic mean over directions.", "The distance to the next band is the least at one k-point, among the states within 0.1 eV of the edge.", "The masses are averaged over magnetic domains.", "The moments are held in their order, which a real crystal may have lost at 300 K. Another order, even of nearly the same energy, can halve or double a heavy mass.", "In reality an actinide's 5f bands are much changed by spin–orbit coupling and by correlation, which are left out, so the figures for any edge that is made of them are only a rough guide.", "The remaining notes are on the crystal's structure and ground state.", "A partly filled 5f shell has several states in r²SCAN, and a calculation can end in one that is up to 0.1 eV per atom above the lowest, with another gap and another ranking of the magnetic orders.", "The ground state's moments on neptunium are the spins alone, without the orbital moments that spin–orbit coupling brings. The real moments on neptunium, and their order, may be quite different, or they may vanish.", "r²SCAN puts the filled 5f levels of neptunium too high and the empty ones too low, so the real gap may be much wider than r²SCAN's.", "With spin–orbit coupling a gap in r²SCAN+rVV10 is usually too narrow, so it needn't be nearer the real one than the gap without.", "r²SCAN+rVV10 can choose the wrong magnetic order, or give one to a crystal that really has none."], "caution": "Some of these results are doubtful; see the notes after them.", "structure": {"cell": {"a": 18.795, "b": 4.055, "c": 8.713, "beta": 109.53}, "sites": [["Na", "2a", 0, 0, 0], ["Tl", "2c", 0, 0, 0.5], ["Tl", "4i", 0.3466, 0, 0.1727], ["Np", "4i", 0.3344, 0, 0.6798], ["S", "4i", 0.169, 0, 0.1145], ["S", "4i", 0.179, 0, 0.5454], ["S", "4i", 0.4772, 0, 0.7569]], "relaxed_in": "r²SCAN+rVV10", "starting_structure": "a calculated one from the Alexandria database"}, "values": {"electron_mass_mₑ": 9.4, "electron_masses_by_direction_mₑ": {"along a": 6.0, "normal to the ab plane": 12, "along b": 15}, "electron_density_of_states_mass_mₑ": 6.0, "effective_density_of_conduction_states_at_300_K_per_cm3": 3.7e+20, "distance_to_the_next_conduction_band_of_its_spin_eV": 0.07, "hole_mass_mₑ": 1.1, "hole_masses_by_direction_mₑ": {"at 7° from c": 0.56, "along b": 1.8, "at 7° from the normal to the bc plane": 3.4}, "hole_density_of_states_mass_mₑ": 1.4, "effective_density_of_valence_states_at_300_K_per_cm3": 4.3e+19, "distance_to_the_next_valence_band_of_its_spin_eV": 0.24}, "ground_state": {"method": "r²SCAN+rVV10", "program": "dft", "energy_above_hull_meV_per_atom": 41, "magnetic_order": "antiferromagnetic"}, "notes_on_the_results": {"notes": ["The gap of these bands, 0.68 eV, is well under HSE06's, 1.50, so their edges may be other states than the real ones, or have other shapes.", "The magnetic cell is twice as large as the crystal's primitive cell. That folds the bands, so the next band can be the same one, brought from another wavevector."]}, "run_times": {"this_property": ["r²SCAN+rVV10 single point with band energies, 5 runs (24 atoms, 80 k-points, spin-polarised): from 13 min (bands at 292 k-points) to 25 min (bands at 267 k-points) on 16 vCPUs (Intel Xeon), summing to 82 min.", "BoltzTraP2, band interpolation and Boltzmann transport (24 atoms, 16 bands, 569 irreducible k-points): 8 s on 4 vCPUs (Intel Xeon).", "Together these used 22 vCPU-hours."]}}